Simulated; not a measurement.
{"formula": "Ni2CoV2O8", "space_group": "Cmce", "property": "magnetic ground state among collinear orders", "method": {"name": "r²SCAN+U (U = 2.4 eV on Ni, 2.3 eV on Co and 1 eV on V)", "program": "dft", "known_error": "On oxides and halides with a U in our tests, it told rightly whether a magnet has a net moment or is an antiferromagnet in 158 of 184, missed measured ordered moments by 0.3 μB on average, and gave an order to 10 of 11 that really have none. Its competing phases and elements may have used any of our builds. Put on one zero, their energies agreed within 0.13 meV per atom in nine of ten, but about one magnetic run in fifty ended in another state."}, "notes": ["The moments are spins alone, and a site's is that within a sphere whose radius is about 0.4 of its atom's shortest bond.", "A label such as O1 counts that element's sites, in the structure's order.", "In our tests on oxides, the gap in r²SCAN with a U missed measured ones by 0.5 eV on average, and was about as often too wide as too narrow."], "caution": "Some of these results are doubtful; see the notes after them.", "values": {"magnetic_order": "ferromagnetic", "kind_of_order_is_decided_in_this_method": false, "net_moment_μB_per_formula_unit": 7.0, "magnetisation_T": 0.58, "site_moments_μB": {"Ni": 1.68, "Co": 2.58, "V": 0.1, "O1": 0.08, "O2": 0.05, "O3": 0.04}, "list_of_orders": [{"order": "parallel spins", "energy_meV_per_magnetic_atom": 0}, {"order": "spins opposed in half of the Co–Ni pairs at 2.95 Å, all of the Ni–Ni pairs at 5.09 Å and none of the Co–Co pairs at 5.10 Å", "energy_meV_per_magnetic_atom": 0.1}, {"order": "spins opposed in 1/4 of the Co–Ni pairs at 2.95 Å, half of the Ni–Ni pairs at 5.09 Å and none of the Co–Co pairs at 5.10 Å", "energy_meV_per_magnetic_atom": 0.3}, {"order": "spins opposed in all of the Co–Ni pairs at 2.95 Å, none of the Ni–Ni pairs at 5.09 Å and none of the Co–Co pairs at 5.10 Å", "energy_meV_per_magnetic_atom": 1.7}, {"order": "Co opposed to Ni (spins opposed in all of the Co–Ni pairs at 2.95 Å, none of the Ni–Ni pairs at 5.09 Å and none of the Co–Co pairs at 5.10 Å)", "energy_meV_per_magnetic_atom": 1.8}]}, "structure": {"cell": {"a": 5.971, "b": 11.384, "c": 8.273}, "sites": [["Ni", "8e", 0.25, 0.1303, 0.25], ["Co", "4a", 0, 0, 0], ["V", "8f", 0, 0.1247, 0.6177], ["O", "8f", 0, 0.0006, 0.7523], ["O", "8f", 0, 0.2481, 0.2291], ["O", "16g", 0.2311, 0.1194, 0.4982]], "relaxed_in": "r²SCAN+U (U = 2.4 eV on Ni, 2.3 eV on Co and 1 eV on V)", "starting_structure": "a guess, made by putting other elements into another crystal's structure, and relaxing or resizing it with learned potentials"}, "ground_state": {"method": "r²SCAN+U", "program": "dft", "energy_above_hull_meV_per_atom": 0}, "notes_on_the_results": {"notes": ["By their coarse meshes of k-points, the list's energies can be several meV off.", "The magnetic order is undecided, since the lowest states are too close to rank with confidence. One of them has a net moment of 3.0 μB per formula unit, and the values are for another.", "This is the lowest state found from 20 collinear starts. The list's distances and energies, per Ni or Co atom, are from rougher runs with fewer k-points, on the structure relaxed from parallel spins. With the full k-points, and relaxed only where that promised a gain, the best other state lies 0.1 meV per Ni or Co atom higher. In the rougher runs, an opposed order at +0.5 meV per Ni or Co atom has a gap in r²SCAN+U that is 0.13 eV wider than parallel spins'. The list leaves out further states, from +0.4 up.", "The electrons with a U may settle in several states, and this is the lowest that a search found in this cell."]}}